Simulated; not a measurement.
{"formula": "Ca2Ni2Ga", "space_group": "Immm", "property": "plasma frequency and Fermi velocity", "method": {"name": "r²SCAN", "program": "The DFT code and BoltzTraP2 26.3.1", "known_error": "In our tests on 28 metals, its plasma frequencies missed the measured ones by 13% in the median and were mostly too high, most of all in the magnets Fe and FeSn, at 1.7 and 2.6 times the measured."}, "notes": ["BoltzTraP2 interpolated the bands from 2325 irreducible k-points. The sums over the Fermi surface are at 300 K, without spin–orbit coupling. The plasma frequency is Drude's, unscreened. All electrons are taken to have one mean free path λ, which isn't calculated. Correlations that make electrons heavier are left out."], "structure": {"cell": {"a": 4.038, "b": 5.344, "c": 8.935}, "sites": [["Ca", "4i", 0, 0, 0.3073], ["Ni", "4g", 0, 0.2436, 0], ["Ga", "2b", 0, 0.5, 0.5]], "relaxed_in": "r²SCAN", "starting_structure": "a calculated one from the Open Quantum Materials Database"}, "values": {"plasma_frequency_eV": 3.99, "rms_fermi_velocity_1e5_m_per_s": 5.03, "resistivity_times_mean_free_path_1e-16_ohm_m2": 17.1, "lowest_plasma_frequency_eV": 2.32, "highest_plasma_frequency_eV": 5.82, "resistivity_times_mean_free_path_along_best_axis_1e-16_ohm_m2": 8.97, "resistivity_times_mean_free_path_along_worst_axis_1e-16_ohm_m2": 35.4}, "ground_state": {"method": "r²SCAN", "program": "dft", "energy_above_hull_meV_per_atom": 1, "magnetic_order": "none"}, "notes_on_the_results": {"notes": ["The plasma frequency is 5.82 eV along a, 2.91 along b and 2.32 along c, with a root mean square of 3.99. On their own k-mesh, these sums have 0.47 states per eV and atom at the Fermi level.", "The resistivity times λ is 8.97 × 10⁻¹⁶ Ω m² along a, 27.9 along b and 35.4 along c, with a harmonic mean of 17.1."]}, "run_times": {"this_property": ["r²SCAN single point with band energies, 5 runs (5 atoms, 576 k-points): from 14 s (bands at 130 k-points) to 22 s (bands at 320 k-points) on 4 vCPUs (AMD EPYC), summing to 97 s.", "r²SCAN single point with band energies, 2 runs (5 atoms, 576 k-points): 11 s (bands at 908 k-points) and 21 s (bands at 2,325 k-points) on 16 vCPUs (AMD EPYC).", "BoltzTraP2, band interpolation and Boltzmann transport, 4 runs (5 atoms, 4 bands): from 5 s (130 irreducible k-points) to 26 s (2,325 irreducible k-points) on 4 vCPUs (AMD EPYC), summing to 44 s.", "Together these used 18 vCPU-minutes."]}}